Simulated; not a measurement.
{"formula": "MgCu2", "space_group": "Fd-3m", "property": "sound speeds, the Debye temperature, and rough estimates of the thermal conductivity", "method": {"name": "Christoffel's equation for sound, starting from the crystal as relaxed in revPBE+D3", "program": "dft", "run_in": "revPBE+D3", "by_quantity": ["Debye temperature, longitudinal speed of sound, transverse speed of sound: revPBE+D3, from the elastic constants"], "in_general": "The elastic constants, from strained cells in the ground state's own method, give the speeds and the Debye temperature. Cahill's model gives the conductivity of a glass, and Slack's formula a rough one for the crystal, with no scattering calculated and the anharmonicity guessed from Poisson's ratio. In our test on 51 measured crystals, with r²SCAN's elastic constants, Slack's was typically off by a factor of 2.6, either way. The ground state's own program gives the stresses. Our own scripts fit the elastic constants to them, and apply the published formulas.", "as_run": ["The strained cells have a Gaussian smearing of 0.1 eV, on a k-mesh whose supercell is about 100 Å across."]}, "values": {"longitudinal_sound_speed_of_a_polycrystal_in_km/s": 5.38, "shear_sound_speed_of_a_polycrystal_in_km/s": 2.84, "Debye_mean_of_the_sound_speeds_in_km/s": 3.17, "highest_sound_speed_in_any_direction_in_km/s": 5.58, "lowest_sound_speed_in_any_direction_in_km/s": 2.48, "acoustic_impedance_of_a_polycrystal_in_MRayl": 33.7, "Debye_temperature_from_the_elastic_constants_in_K": 397, "least_lattice_thermal_conductivity_at_300_K_by_Cahill's_model_in_W/(m_K)": 0.97, "lattice_thermal_conductivity_at_300_K_by_Slack's_formula_in_W/(m_K)": null}, "structure": {"origin_choice": 2, "cell": {"a": 6.847}, "sites": [["Mg", "8a", 0.125, 0.125, 0.125], ["Cu", "16d", 0.5, 0.5, 0.5]], "relaxed_in": "revPBE+D3", "starting_structure": "a measured one from the Crystallography Open Database"}, "notes_on_the_results": {"notes": ["Sound, from the elastic constants by the DFT code's revPBE+D3: in a polycrystal 5.38 km/s lengthwise and 2.84 in shear, from a bulk modulus of 114 GPa, a shear modulus of 50.7 GPa and a density of 6.27 g/cm³. Its acoustic impedance is 33.7 MRayl.", "The three waves' speeds in km/s are 5.13, 3.12 and 3.12 along a. Over all directions they range from 2.48 to 5.58.", "Debye temperature: 397 K, from a mean speed of 3.17 km/s, which is over the single crystal's directions and weights the slowest waves most.", "Cahill's model gives 0.97 W/(m K) at 300 K for the conductivity that its lattice would have as a glass, which is roughly the least that it could have.", "In revPBE+D3 it is a metal, whose electrons carry and scatter heat, so Slack's estimate is left out.", "The strained cells have a Gaussian smearing of 0.1 eV, on a k-mesh whose supercell is about 100 Å across. A Gaussian smearing of 0.1 eV, as here, can hide a softness that comes from flat bands at the Fermi level, and this calculation tests neither that width nor its k-mesh."]}, "run_times": {"this_calculation": ["revPBE+D3 relaxation in a fixed cell for the elastic constants, 2 runs (6 atoms, 21×21×21 k-mesh): 4.0 min (2 steps) and 4.8 min (3 steps) on 4 vCPUs (Intel Xeon)."]}}